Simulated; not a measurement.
{"material": "ScSb on Ge(001)", "family": "metallic compounds on silicon and germanium", "design": {"semiconductor": "Ge", "face": "(001)", "contact": "ScSb"}, "name": "ScSb on Ge(001)", "semiconductor": "Ge", "semiconductor_face": "(001)", "contact": "ScSb", "contact_structure": "relaxed from COD 1527139", "contact_space_group": "Fm-3m", "spin": "none, so any magnetic order is left out", "terminating_element": null, "segregated_element": null, "method": "Periodic cells of alternating semiconductor and contact, each with two interfaces and its own orientation of the contact, which takes the strain. The learned potential PET-MAD chose each cell's endings and arrangement. Our DFT code then relaxed all but the semiconductor's middle in r²SCAN (PAW, 480 eV). A barrier joins r²SCAN's Fermi level to the bulk's HSE06 band edges through the electrostatic potential in that middle, with spin–orbit coupling in the valence edge. It and the interface energy are means of the cell's two interfaces. The interface energy is against the bulk semiconductor and the strained contact, whose strain energy is the learned potential's, at the chemical potentials given, and against the pure element for any added atoms. A relaxation has settled once its forces are under 0.12 eV/Å and the next step promises under 0.03 eV, or once they are under 0.35 eV/Å and two steps have gained under 0.03 eV.", "check_against_measurements": {"summary": "This method failed its comparison with measurements on such contacts. Against published barriers of 12 compound contacts on Si and Ge, half of them sputtered nitrides and most with one reading, it was 0.30 eV off (root mean square). The difference between two contacts was 0.36 eV off, which is worse than the 0.26 eV of predicting none, and had the right sign in only 7 of 18 pairs that differ by 0.2 eV or more. Three of the nitrides, including the worst miss, had an amorphous layer at the interface, which the calculation lacks, but it fails without them too. SiGe and interface energies are unchecked. So these values are this method's, and aren't known to be a real contact's.", "properties": {}}, "known_limit": "In the comparison with measurements, six of the seven contacts on Ge whose electron barriers were calculated under 0.35 eV measure 0.49 to 0.60 eV. So a low calculated electron barrier on Ge, or a high one for holes, is probably not a real contact's.", "notes": ["every interface is clean and at 0 K; the search lets the outer 3 to 4 Å of each crystal mix, which for a reactive metal can take up most or all of the contact, as that may be only 11 Å thick", "the search is short and can miss the lowest arrangement, and the barriers have no image lowering or band bending", "the k-mesh is shifted to leave out the zone's centre, so states at a band's very edge aren't sampled; a negative barrier means that the Fermi level lies in the band, and its size is rough", "VASP supplied the band edges' small steps from the k-mesh to the true extrema, and the spin–orbit shift"], "caution": "Some of these results are doubtful; see the notes after them.", "electron_barrier_eV": -0.09, "hole_barrier_eV": 0.74, "hse06_band_gap_eV": 0.65, "interface_energy_J_per_m2": 0.23, "values_are": "means over the cells", "cells_without_a_result": 0, "barrier_standard_error_eV": 0.14, "barrier_standard_error_is": "from the 0.14 eV by which such a contact's cells usually scatter", "chemical_potentials_against_the_elements_eV": {"Ge": 0.0, "Sc": -1.14, "Sb": -1.14}, "cells": [{"contact_face": "(100)", "contact_strains_percent": [-3.5, -3.5], "area_angstrom2": 64.4, "formula": "Ge68Sb14Sc22", "electron_barrier_eV": -0.09, "hole_barrier_eV": 0.74, "interface_energy_J_per_m2": 0.23, "rough_electron_barriers_at_the_semiconductors_upper_and_lower_faces_from_the_field_in_its_middle_eV": [0.03, -0.2], "k_mesh": [4, 4, 1], "largest_force_eV_per_angstrom": 0.091, "relaxation_settled": true, "thickest_mixed_layer_angstrom": 2.6, "contact_atoms": 36, "contact_atoms_over_3.6_angstrom_from_the_semiconductors": 20, "structure_from_the_learned_potential": {"lattice_angstrom": [[8.027, 0.0, 0.0], [0.0, 8.027, 0.0], [-4.042, -2.022, 36.81]], "species": ["Sb", "Sb", "Sb", "Sb", "Sc", "Sc", "Sc", "Sc", "Sc", "Sc", "Sc", "Sc", "Sb", "Sb", "Ge", "Ge", "Ge", "Ge", "Sc", "Sc", "Ge", "Ge", "Ge", "Ge", "Ge", "Ge", "Ge", "Ge", "Ge", "Ge", "Ge", "Ge", "Ge", "Ge", "Ge", "Ge", "Ge", "Ge", "Ge", "Ge", "Ge", "Ge", "Ge", "Ge", "Ge", "Ge", "Ge", "Ge", "Ge", "Ge", "Ge", "Ge", "Ge", "Ge", "Ge", "Ge", "Ge", "Ge", "Ge", "Ge", "Ge", "Ge", "Ge", "Ge", "Ge", "Ge", "Ge", "Ge", "Ge", "Ge", "Ge", "Ge", "Ge", "Ge", "Ge", "Ge", "Ge", "Ge", "Ge", "Ge", "Ge", "Ge", "Ge", "Ge", "Sc", "Sc", "Sc", "Sc", "Sc", "Sc", "Sc", "Sc", "Sb", "Sb", "Sb", "Sb", "Sc", "Sc", "Sc", "Sc", "Sb", "Sb", "Sb", "Sb"], "cartesian_positions_angstrom": [[2.015, 2.011, -16.14], [6.044, 2.011, -16.138], [2.015, 6.024, -16.14], [6.044, 6.024, -16.138], [4.03, 4.017, -16.26], [4.03, 8.03, -16.26], [8.044, 8.03, -16.04], [8.044, 4.016, -16.039], [1.997, 2.007, -13.247], [6.058, 2.01, -13.247], [6.058, 6.023, -13.247], [1.997, 6.021, -13.247], [4.027, 8.029, -13.282], [4.027, 4.016, -13.281], [8.042, 8.032, -13.042], [8.042, 4.019, -13.042], [8.041, 6.03, -11.314], [8.041, 2.017, -11.314], [4.02, 8.028, -10.467], [4.02, 4.014, -10.467], [5.918, 2.009, -10.107], [5.918, 6.022, -10.107], [2.129, 6.022, -10.096], [2.129, 2.009, -10.097], [1.966, 8.03, -8.555], [6.076, 8.03, -8.56], [6.076, 4.016, -8.56], [1.965, 4.016, -8.555], [4.02, 8.026, -7.125], [4.02, 4.017, -7.125], [8.032, 8.029, -7.107], [8.032, 4.017, -7.107], [4.014, 6.022, -5.689], [4.013, 2.009, -5.691], [0.001, 6.022, -5.681], [0.001, 2.009, -5.683], [6.02, 2.007, -4.257], [6.02, 6.02, -4.257], [2.007, 2.007, -4.257], [2.007, 6.02, -4.257], [6.02, 4.013, -2.838], [6.02, 8.027, -2.838], [2.007, 4.013, -2.838], [2.007, 8.027, -2.838], [0.0, 0.0, -1.419], [0.0, 4.013, -1.419], [4.013, 0.0, -1.419], [4.013, 4.013, -1.419], [0.0, 2.007, 0.0], [0.0, 6.02, 0.0], [4.013, 2.007, 0.0], [4.013, 6.02, 0.0], [2.007, 6.02, 1.419], [2.007, 2.007, 1.419], [6.02, 6.02, 1.419], [6.02, 2.007, 1.419], [2.007, 8.027, 2.838], [2.007, 4.013, 2.838], [6.02, 8.027, 2.838], [6.02, 4.013, 2.838], [4.013, 4.013, 4.257], [4.013, 0.0, 4.257], [8.027, 4.013, 4.257], [8.027, 0.0, 4.257], [4.009, 6.02, 5.69], [4.009, 2.006, 5.69], [8.022, 6.02, 5.689], [8.022, 2.006, 5.689], [6.015, 6.014, 7.122], [2.0, 6.014, 7.122], [6.015, 2.001, 7.123], [2.0, 2.001, 7.124], [6.012, 8.019, 8.55], [6.013, 4.008, 8.55], [1.996, 8.019, 8.55], [1.995, 4.008, 8.551], [8.016, 8.016, 9.997], [8.016, 4.003, 9.998], [4.003, 8.015, 9.99], [4.003, 4.002, 9.99], [8.008, 6.01, 11.654], [3.995, 6.01, 11.66], [8.008, 1.996, 11.655], [3.995, 1.996, 11.661], [1.993, 8.016, 11.963], [1.993, 4.002, 11.964], [5.998, 8.017, 11.963], [5.998, 4.002, 11.963], [4.001, 6.012, 14.587], [8.014, 6.012, 14.533], [4.0, 1.999, 14.594], [8.014, 1.999, 14.534], [1.993, 8.019, 14.787], [1.993, 4.006, 14.787], [6.007, 8.019, 14.787], [6.007, 4.006, 14.787], [2.002, 4.004, 17.735], [2.002, 8.017, 17.735], [5.997, 4.004, 17.734], [5.997, 8.017, 17.734], [8.012, 6.011, 17.585], [8.012, 1.998, 17.585], [3.998, 6.011, 17.678], [3.999, 1.998, 17.68]]}, "structure_relaxed_in_r2scan": {"lattice_angstrom": [[8.027, 0.0, 0.0], [0.0, 8.027, 0.0], [-4.042, -2.014, 36.849]], "species": ["Sb", "Sb", "Sb", "Sb", "Sc", "Sc", "Sc", "Sc", "Sc", "Sc", "Sc", "Sc", "Sb", "Sb", "Ge", "Ge", "Ge", "Ge", "Sc", "Sc", "Ge", "Ge", "Ge", "Ge", "Ge", "Ge", "Ge", "Ge", "Ge", "Ge", "Ge", "Ge", "Ge", "Ge", "Ge", "Ge", "Ge", "Ge", "Ge", "Ge", "Ge", "Ge", "Ge", "Ge", "Ge", "Ge", "Ge", "Ge", "Ge", "Ge", "Ge", "Ge", "Ge", "Ge", "Ge", "Ge", "Ge", "Ge", "Ge", "Ge", "Ge", "Ge", "Ge", "Ge", "Ge", "Ge", "Ge", "Ge", "Ge", "Ge", "Ge", "Ge", "Ge", "Ge", "Ge", "Ge", "Ge", "Ge", "Ge", "Ge", "Ge", "Ge", "Ge", "Ge", "Sc", "Sc", "Sc", "Sc", "Sc", "Sc", "Sc", "Sc", "Sb", "Sb", "Sb", "Sb", "Sc", "Sc", "Sc", "Sc", "Sb", "Sb", "Sb", "Sb"], "cartesian_positions_angstrom": [[2.015, 2.011, -16.134], [6.037, 2.011, -16.134], [2.015, 6.024, -16.134], [6.037, 6.024, -16.134], [4.026, 4.018, -16.231], [4.026, 8.031, -16.231], [8.039, 8.031, -15.999], [8.039, 4.017, -16.0], [1.995, 2.011, -13.221], [6.051, 2.011, -13.221], [6.051, 6.024, -13.221], [1.995, 6.024, -13.221], [4.023, 8.031, -13.302], [4.023, 4.017, -13.302], [8.037, 8.031, -13.094], [8.037, 4.018, -13.094], [8.036, 6.026, -11.307], [8.036, 2.013, -11.307], [4.021, 8.031, -10.525], [4.021, 4.018, -10.525], [5.923, 2.01, -10.102], [5.924, 6.024, -10.102], [2.118, 6.024, -10.097], [2.118, 2.011, -10.097], [1.978, 8.03, -8.552], [6.058, 8.03, -8.554], [6.058, 4.017, -8.554], [1.978, 4.017, -8.552], [4.018, 8.03, -7.111], [4.018, 4.015, -7.111], [8.03, 8.029, -7.107], [8.03, 4.015, -7.107], [4.014, 6.022, -5.686], [4.014, 2.009, -5.685], [0.001, 6.022, -5.686], [0.001, 2.009, -5.685], [6.02, 2.007, -4.257], [6.02, 6.02, -4.257], [2.007, 2.007, -4.257], [2.007, 6.02, -4.257], [6.02, 4.013, -2.838], [6.02, 8.027, -2.838], [2.007, 4.013, -2.838], [2.007, 8.027, -2.838], [0.0, 0.0, -1.419], [0.0, 4.013, -1.419], [4.013, 0.0, -1.419], [4.013, 4.013, -1.419], [0.0, 2.007, 0.0], [0.0, 6.02, 0.0], [4.013, 2.007, 0.0], [4.013, 6.02, 0.0], [2.007, 6.02, 1.419], [2.007, 2.007, 1.419], [6.02, 6.02, 1.419], [6.02, 2.007, 1.419], [2.007, 8.027, 2.838], [2.007, 4.013, 2.838], [6.02, 8.027, 2.838], [6.02, 4.013, 2.838], [4.013, 4.013, 4.257], [4.013, 0.0, 4.257], [8.027, 4.013, 4.257], [8.027, 0.0, 4.257], [4.012, 6.02, 5.673], [4.012, 2.006, 5.673], [8.025, 6.02, 5.674], [8.025, 2.006, 5.674], [6.017, 6.018, 7.084], [2.006, 6.018, 7.083], [6.017, 2.005, 7.083], [2.006, 2.005, 7.083], [6.012, 8.024, 8.503], [6.012, 4.011, 8.503], [2.006, 8.025, 8.502], [2.005, 4.011, 8.502], [8.02, 8.021, 9.973], [8.02, 4.007, 9.973], [4.006, 8.022, 9.987], [4.006, 4.008, 9.987], [8.009, 6.015, 11.769], [3.995, 6.016, 11.78], [8.009, 2.002, 11.769], [3.995, 2.002, 11.779], [1.986, 8.023, 12.034], [1.986, 4.01, 12.034], [6.003, 8.023, 12.033], [6.003, 4.01, 12.033], [3.998, 6.016, 14.657], [8.011, 6.017, 14.625], [3.998, 2.003, 14.654], [8.011, 2.003, 14.625], [1.993, 8.024, 14.847], [1.993, 4.01, 14.847], [6.003, 8.023, 14.847], [6.003, 4.01, 14.847], [1.999, 4.009, 17.78], [1.999, 8.023, 17.78], [5.995, 4.009, 17.78], [5.995, 8.023, 17.78], [8.011, 6.016, 17.654], [8.011, 2.002, 17.654], [3.997, 6.016, 17.746], [3.997, 2.002, 17.744]]}}], "notes_on_the_results": {"notes": ["the chemical potentials given are in the middle of the range that the two crystals allow; the search could add or remove atoms at those, as if from a reservoir, and the interface energy includes what that gained; had the two crystals been their only source, with pure elements left over, the same cells would give about 1.4 J/m², or less if those elements reacted in turn", "at electron barriers under 0.28 eV the Fermi level is inside r²SCAN's own conduction band, whose electrons may hold the barrier up", "in its cell the two crystals have mixed, so the interface isn't abrupt: the barrier there is that of the mixed layer found, and not of the contact's own crystal and face, and the interface energy includes the heat of that reaction, as far as this thin cell and short search let it go"]}, "run_times": ["structure search with the learned potential PET-MAD, 3 runs (104 to 152 atoms): 279 to 599 s each on 16 vCPUs (AMD EPYC, Intel Xeon).", "r²SCAN relaxation in our DFT code (104 atoms): 107 s on 16 vCPUs (AMD EPYC).", "r²SCAN single point in our DFT code (104 atoms): 959 s on 16 vCPUs (Intel Xeon)."]}